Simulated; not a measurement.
{"formula": "SbSeBr", "space_group": "Pnma", "property": "Mössbauer parameters", "of": {"nucleus": "121Sb"}, "method": {"name": "r²SCAN+rVV10", "program": "dft", "known_error": "In our tests its isomer shifts missed 16 measured ones by 0.5 mm/s on average, and its quadrupole couplings missed 83 measured ones of various elements, three of them Sb's, by 10% in the median."}, "notes": ["The parameters are for atoms at rest. Velocities are for the γ ray of 37.13 keV. The coupling is eQVzz, for the ground level's tabulated quadrupole moment Q of −543 mb (Stone, IAEA, INDC(NDS)-0833, 2021).", "The isomer shift is against InSb, from the density at the nucleus by a straight line that is fitted to the measured shifts of 16 sites. In our tests that line put InSb itself at +0.47 mm/s, and not at zero. How well it ranks similar crystals hasn't been tested.", "Spin–orbit coupling is left out, which can move the gradients at and beside Sb. In our tests it moved some heavy elements' by next to nothing, and Bi's in Bi₂Se₃ by over half.", "The remaining notes are on the crystal's structure and ground state.", "The gap in r²SCAN+rVV10 is typically 20 to 30% too narrow, by our tests."], "caution": "The crystal's structure or ground state is in some doubt; see the notes after the results.", "structure": {"cell": {"a": 9.239, "b": 4.05, "c": 9.404}, "sites": [["Sb", "4c", 0.1615, 0.25, 0.0836], ["Se", "4c", 0.0293, 0.25, 0.8351], ["Br", "4c", 0.1591, 0.25, 0.439]], "relaxed_in": "r²SCAN+rVV10", "starting_structure": "a calculated one from the Open Quantum Materials Database"}, "values": {"sites": {"Sb": {"isomer_shift_mm_per_s": -6.87, "quadrupole_coupling_mm_per_s": 8.1, "Vzz_1e21_V_per_m2": -18.5, "asymmetry": 0.17, "Vzz_axis": "at 19° to its shortest bond (to Se)"}}}, "ground_state": {"method": "r²SCAN+rVV10", "program": "dft", "energy_above_hull_meV_per_atom": 10, "magnetic_order": "none"}, "notes_on_the_results": {"notes": ["By Löwdin's projections, Sb's valence shell holds 1.91 s and 2.38 p electrons, of which the p orbital along the axis of Vzz holds 0.88 electrons, and the two across it 0.75 each on average. These counts move charge from anions to cations, so they compare only between sites with like neighbours, and to about 0.03 electron. In our tests an imbalance of under 0.2 electron followed the gradient poorly. In a few test crystals an s electron was worth about −19 mm/s of shift, and a p electron +1.", "The remaining notes are on the crystal's structure and ground state.", "The crystal lies 10 meV per atom above another structure of this formula, one from the Materials Project in space group Pnma too but with its atoms arranged differently."]}, "run_times": {"this_property": ["r²SCAN+rVV10 single point with electric field gradients (12 atoms, 108 k-points): 28 s on 4 vCPUs (Intel Xeon).", "r²SCAN+rVV10 single point (12 atoms, 108 k-points): 62 s on 4 vCPUs (Intel Xeon).", "Together these used 6.0 vCPU-minutes."]}}